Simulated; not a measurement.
{"material": "amorphous Ta₅₉La₄₁ oxide", "family": "amorphous high-κ oxides", "design": {"base": "Ta", "second": "La", "second_percent": 41, "third": null, "third_percent": 0, "fourth": null, "fourth_percent": 0, "nitrogen": 0}, "nominal_atomic_percent": {"La": 13.27, "O": 67.64, "Ta": 19.09}, "method": "One cell of this glass, which learned potentials quenched from the melt and DFT then relaxed. One cell's values scatter about the glass's. Springs kept the hot anions from pairing. So fast a quench leaves more disorder than a real glass has, and the composition may really crystallise or unmix. VASP then calculated the cells in r²SCAN+rVV10 at one k-point, without spin. A learned potential proposes how the ions follow a strain or a field, and directions in which it slides are pinned. That can leave one cell's modulus a fifth too high. The moduli are Voigt's averages, an upper bound. Neighbours are counted within 1.32 times the cation's usual distance to its three nearest anions, and their means are over the cations. The mean bond length averages each kind of bond's median. The formation energy is from the elements' crystals and molecules, with no correction. The electrons' responses are plain r²SCAN's. The spectrum is of independent electrons on a finer mesh, with the empty bands raised by HSE06's shift. Tauc's line is fitted where α is 30,000 to 200,000 per cm, and no gap is given where it ends well below the cells' lowest transitions. The index is at 633 nm, from ε∞ in a finite field, with that spectrum's dispersion.", "check_against_measurements": {"summary": "Against measurements on dense films and bulk glasses of oxides and oxynitrides, this method's mean error, and its root-mean-square error in a change, were: density 1% low and 5% (45 cases); Young's modulus 18% low and 21% (29 cases); index 1% high and 3% (34 cases); dielectric constant κ 3% low and 37% (76 cases); Tauc gap 13% low and 23% (31 cases, and 1 with no value). Over amorphous materials of all sorts, they were 1% high and 2% for 50 bond lengths, and 1% high and 13% for 53 coordination numbers. No formation energy or thermal conductivity was compared.", "properties": {"density": {"bar": "met", "least_change_taken_as_resolved": "12%"}, "Young's modulus": {"bar": "missed, with an error in a change of 21% (23% among films), against a bar of 11% and 64% for predicting no change", "least_change_taken_as_resolved": "26%"}, "refractive index": {"bar": "missed, with an error in a change of 4.1% among films, against a bar of 3.5% and 19% for predicting no change", "least_change_taken_as_resolved": "7%"}, "dielectric constant κ": {"bar": "missed, with an error in a change of 37% (45% among films), against a bar of 15% and 90% for predicting no change", "least_change_taken_as_resolved": "57%"}, "Tauc gap": {"bar": "missed, with an error in a change of 23%, against a bar of 9% and 39% for predicting no change", "least_change_taken_as_resolved": "26%"}, "mean bond length": {"bar": "missed, with an error in a change of 2.7% among films, against a bar of 2% and 22% for predicting no change", "least_change_taken_as_resolved": "4%"}, "mean coordination number": {"bar": "missed, with an error in a change of 13% (15% among films), against a bar of 10% and 69% for predicting no change", "least_change_taken_as_resolved": "17%"}}}, "known_limit": "In the comparison with measurements, five of nine films with much La or Zr had a calculated κ of 1.6 to 1.8 times the measured one, though two of LaLuO₃ had a third too little. So a rise in κ that comes from adding either may not be real.", "atoms_in_the_cell": {"La": 13, "O": 67, "Ta": 19}, "density_g_per_cm3": 7.42, "youngs_modulus_gpa": 99.257, "mean_coordination": 6.594, "mean_bond_length_angstrom": 2.221, "formation_energy_ev_per_atom": -3.397, "static_dielectric_constant": 21.333, "refractive_index": 2.089, "tauc_gap_ev": 4.896, "bulk_modulus_gpa": 77.379, "shear_modulus_gpa": 38.585, "electronic_dielectric_constant": 4.212, "hse06_gap_between_levels_at_gamma_ev": 4.871, "failures": [], "structure_from_the_learned_potential": {"cubic_cell_side_angstrom": 11.298, "positions_angstrom": {"La": [[8.099, 7.779, 8.112], [4.037, 8.253, 7.566], [11.23, 6.725, 2.271], [7.526, 6.472, 0.649], [6.188, 5.424, 5.585], [0.406, 2.102, 4.676], [3.654, 0.51, 5.718], [3.271, 0.449, 9.987], [8.603, 0.051, 2.048], [9.941, 0.608, 9.859], [6.588, 2.314, 11.145], [8.256, 11.101, 6.371], [3.972, 5.755, 2.333]], "O": [[10.615, 10.708, 5.961], [9.5, 1.509, 7.574], [7.399, 3.388, 4.819], [1.303, 4.81, 11.011], [8.246, 4.854, 6.94], [1.744, 8.018, 8.694], [4.527, 9.522, 5.435], [1.677, 2.073, 10.408], [4.843, 3.087, 9.673], [3.899, 8.552, 2.552], [7.9, 3.985, 1.672], [3.786, 1.514, 7.834], [6.178, 7.679, 4.121], [8.672, 7.689, 2.29], [3.713, 8.015, 9.994], [2.041, 0.993, 1.487], [10.876, 8.892, 7.831], [5.166, 9.955, 11.126], [1.782, 5.718, 3.324], [0.371, 11.217, 3.437], [3.399, 5.543, 9.409], [1.985, 3.679, 5.58], [6.33, 5.032, 10.458], [10.23, 3.624, 6.159], [2.578, 1.594, 3.891], [0.662, 11.174, 9.019], [0.399, 3.181, 1.928], [2.602, 7.034, 0.675], [5.814, 0.676, 9.4], [0.322, 6.025, 5.566], [7.49, 8.506, 10.477], [5.792, 6.422, 7.92], [8.974, 6.309, 9.851], [0.752, 8.953, 2.683], [4.528, 1.288, 0.641], [8.373, 10.419, 8.652], [10.062, 5.1, 0.76], [9.527, 2.051, 3.249], [0.194, 7.096, 10.971], [2.382, 6.642, 6.698], [10.112, 4.812, 3.616], [10.83, 10.838, 0.681], [2.806, 10.265, 7.576], [9.484, 2.149, 0.496], [0.559, 5.908, 8.76], [6.072, 5.056, 2.975], [1.069, 8.854, 5.813], [9.246, 10.037, 3.955], [5.36, 3.895, 7.337], [7.951, 8.847, 5.963], [4.91, 2.698, 3.475], [1.385, 0.687, 6.283], [7.446, 2.754, 8.694], [10.243, 7.843, 4.337], [5.342, 7.243, 0.899], [6.929, 1.608, 2.149], [6.948, 9.848, 3.241], [9.941, 6.659, 7.054], [3.305, 3.479, 1.473], [10.099, 3.777, 9.296], [4.508, 11.164, 3.229], [8.222, 6.376, 4.827], [6.126, 1.058, 6.468], [5.991, 9.36, 8.342], [7.826, 0.099, 11.079], [4.018, 5.722, 4.743], [2.436, 9.852, 0.523]], "Ta": [[3.842, 1.479, 2.434], [1.708, 3.193, 0.56], [2.037, 6.767, 10.127], [4.047, 8.57, 0.477], [9.758, 5.369, 5.461], [9.056, 3.334, 7.809], [0.481, 7.304, 7.251], [9.729, 3.341, 1.912], [5.171, 9.291, 3.714], [6.714, 3.269, 3.154], [5.569, 2.024, 7.977], [5.137, 4.922, 9.045], [8.156, 8.258, 4.062], [1.063, 10.629, 1.647], [11.106, 9.568, 4.449], [0.911, 10.454, 7.336], [2.2, 5.424, 5.181], [10.568, 5.524, 10.24], [6.791, 10.139, 9.891]]}}, "structure_relaxed_by_dft": {"cubic_cell_side_angstrom": 11.223, "positions_angstrom": {"La": [[7.956, 7.654, 8.028], [4.017, 8.21, 7.536], [0.085, 6.667, 2.137], [7.567, 6.495, 0.537], [6.161, 5.312, 5.585], [0.384, 2.141, 4.643], [3.671, 0.554, 5.623], [3.213, 0.517, 9.909], [8.589, 0.04, 1.999], [9.854, 0.796, 9.747], [6.559, 2.356, 11.129], [8.18, 10.995, 6.248], [4.095, 5.78, 2.423]], "O": [[10.561, 10.659, 5.876], [9.475, 1.539, 7.311], [7.383, 3.172, 5.14], [1.21, 4.769, 11.094], [8.25, 5.01, 6.91], [1.749, 7.943, 8.722], [4.506, 9.432, 5.414], [1.694, 2.196, 10.354], [4.817, 3.015, 9.625], [3.803, 8.39, 2.542], [7.713, 3.957, 1.761], [3.752, 1.523, 7.74], [6.117, 7.535, 3.883], [8.634, 7.773, 2.167], [3.735, 7.847, 9.973], [2.027, 1.029, 1.407], [10.914, 8.952, 7.815], [5.18, 9.865, 11.061], [1.849, 5.653, 3.299], [0.261, 11.194, 3.334], [3.292, 5.374, 9.398], [2.026, 3.651, 5.546], [6.267, 4.966, 10.443], [10.193, 3.741, 6.033], [2.532, 1.604, 3.785], [0.665, 0.091, 8.919], [0.321, 3.062, 1.993], [2.561, 6.958, 0.735], [5.759, 0.648, 9.35], [0.386, 6.063, 5.516], [7.517, 8.453, 10.349], [5.718, 6.375, 7.912], [8.925, 6.178, 9.69], [0.745, 8.917, 2.637], [4.478, 1.33, 0.618], [8.325, 10.464, 8.557], [9.883, 5.08, 0.734], [9.081, 2.174, 3.286], [0.148, 7.019, 10.866], [2.39, 6.625, 6.712], [10.093, 4.835, 3.509], [10.76, 10.812, 0.576], [2.759, 10.206, 7.551], [9.367, 2.211, 0.512], [0.536, 5.823, 8.658], [5.935, 4.629, 3.29], [1.078, 8.802, 5.724], [9.168, 9.958, 3.925], [5.312, 3.858, 7.32], [7.849, 8.707, 5.873], [5.039, 2.273, 3.785], [1.409, 0.753, 6.163], [7.429, 2.705, 8.582], [10.149, 7.741, 4.289], [5.372, 7.199, 0.924], [6.788, 1.462, 2.127], [6.861, 9.838, 3.301], [9.905, 6.792, 6.93], [3.336, 3.477, 1.629], [10.037, 3.653, 9.15], [4.329, 10.942, 3.088], [8.132, 6.285, 4.635], [6.055, 0.959, 6.427], [5.986, 9.293, 8.256], [7.797, 0.131, 10.996], [4.029, 5.84, 4.805], [2.428, 9.783, 0.493]], "Ta": [[3.895, 1.472, 2.446], [1.723, 3.132, 0.702], [2.023, 6.665, 10.118], [4.033, 8.511, 0.496], [9.727, 5.508, 5.375], [8.984, 3.337, 7.607], [0.535, 7.329, 7.223], [9.582, 3.451, 1.934], [5.089, 9.187, 3.679], [6.842, 2.971, 3.386], [5.555, 1.978, 7.924], [5.061, 4.862, 9.027], [8.061, 8.191, 3.953], [1.043, 10.603, 1.585], [11.033, 9.483, 4.377], [0.893, 10.494, 7.276], [2.219, 5.409, 5.172], [10.515, 5.387, 10.106], [6.783, 10.111, 9.796]]}}, "run_times": ["melt and quench on the learned potential PET-MAD-S 1.6, 6 runs (98 to 99 atoms): 5,166 to 6,455 s each on 4 vCPUs (Intel Xeon).", "r²SCAN+rVV10 relaxation in VASP, 6 runs (98 to 99 atoms): 537 to 20,572 s each on 16 vCPUs (AMD EPYC, Intel Xeon).", "r²SCAN response to a field in VASP, 4 runs (99 atoms): 1,926 to 4,136 s each on 16 vCPUs (AMD EPYC).", "r²SCAN+rVV10 force constants in VASP, 4 runs (99 atoms): 919 to 2,140 s each on 16 vCPUs (AMD EPYC, Intel Xeon).", "r²SCAN+rVV10 elastic constants in VASP, 6 runs (98 to 99 atoms): 1,177 to 3,956 s each on 16 vCPUs (AMD EPYC, Intel Xeon).", "HSE06 levels in VASP, 4 runs (99 atoms): 327 to 465 s each on 16 vCPUs (AMD EPYC).", "r²SCAN optical spectrum in VASP, 4 runs (99 atoms): 550 to 1,857 s each on 16 vCPUs (AMD EPYC, Intel Xeon)."]}